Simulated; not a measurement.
{"material": "amorphous Hf₈₂Sc₁₈ oxynitride with 24% N", "nominal_atomic_percent": {"Hf": 30.31, "N": 15.13, "O": 47.91, "Sc": 6.65}, "how_its_cells_were_made": "The learned potential PET-MAD-S 1.6 cooled 6 melts of about 101 atoms (starting temperature 4200 to 4500 K) at 93 to 99 K/ps, with its pressure corrected to DFT's, to 45% of their starting temperature, and then to 300 K in a few ps. VASP, in r²SCAN+rVV10 without spin, then relaxed each glass's atoms and volume at 0 K. Springs kept the hot anions from pairing. So fast a quench leaves more disorder than a real glass has, and the composition may really crystallise or unmix.", "cell": "Number 6 of 6. One cell's values scatter about the glass's.", "atoms_in_the_cell": {"Hf": 32, "N": 16, "O": 49, "Sc": 6}, "structure": {"method": "A learned potential's quench, last relaxed in r²SCAN+rVV10 by our DFT code.", "cubic_cell_side_angstrom": 10.928, "positions_angstrom": {"Hf": [[6.87, 2.77, 3.35], [2.58, 7.51, 3.19], [8.16, 9.3, 5.31], [3.12, 4.83, 9.38], [10.68, 5.2, 9.45], [9.73, 3.75, 3.52], [4.97, 8.9, 0.59], [9.65, 8.79, 10.76], [8.66, 3.06, 10.79], [1.76, 3.57, 6.46], [1.61, 5.22, 1.23], [7.73, 7.75, 2.52], [6.01, 2.63, 8.79], [4.71, 5.47, 1.61], [2.99, 6.53, 6.51], [5.37, 8.28, 5.67], [2.06, 10.31, 0.86], [0.66, 2.13, 9.46], [1.93, 0.67, 3.88], [7.24, 5.87, 10.73], [8.92, 0.34, 1.77], [7.54, 10.58, 9.08], [5.51, 4.6, 6.49], [4.29, 10.61, 8.94], [5.43, 7.52, 8.65], [10.73, 9.89, 7.41], [8.71, 7.48, 8.04], [4.93, 0.81, 6.06], [10.93, 9.29, 3.44], [9.09, 3.89, 6.69], [3.83, 3.58, 3.98], [9.86, 1.17, 5.23]], "N": [[3.44, 7.93, 5.1], [0.66, 10.59, 5.25], [2.04, 9.53, 2.78], [3.5, 4.6, 5.87], [5.94, 9.41, 9.71], [3.27, 9.36, 10.3], [8.42, 2.64, 4.88], [1.38, 8.56, 7.5], [3.46, 4.31, 0.36], [7.18, 6.53, 8.87], [8.48, 3.17, 2.03], [5.21, 6.59, 6.72], [9.2, 9.39, 8.81], [3.16, 5.31, 2.94], [1.51, 5.97, 10.14], [1.87, 3.46, 8.48]], "O": [[6.83, 7.89, 4.36], [7.16, 8.59, 7.03], [9.12, 5.04, 10.72], [2.65, 2.16, 2.48], [9.86, 3.27, 8.88], [4.62, 1.56, 9.91], [4.24, 10.79, 1.45], [4.18, 7.54, 1.91], [1.14, 5.51, 6.31], [6.04, 0.52, 7.87], [5.16, 3.43, 2.16], [3.31, 0.39, 7.28], [9.66, 8.28, 6.37], [9.72, 5.68, 7.52], [3.63, 10.75, 4.66], [5.07, 2.58, 6.87], [10.75, 2.74, 6.36], [8.94, 10.86, 6.55], [7.28, 3.77, 7.42], [10.93, 2.08, 3.69], [9.97, 1.51, 0.36], [0.37, 0.25, 2.19], [0.43, 4.23, 2.5], [4.94, 4.41, 8.59], [9.11, 10.66, 3.9], [5.2, 1.72, 4.17], [10.16, 7.18, 9.55], [5.82, 4.22, 4.52], [6.71, 6.03, 1.97], [5.26, 6.8, 10.68], [0.67, 9.25, 10.79], [8.29, 7.46, 0.57], [8.26, 10.41, 0.09], [7.7, 1.66, 9.55], [6.24, 10.3, 5.11], [3.39, 6.77, 8.54], [6.42, 9.2, 2.08], [2.52, 2.3, 5.07], [0.42, 0.55, 8.37], [9.24, 7.98, 3.94], [1.14, 7.0, 1.84], [1.9, 1.34, 0.07], [4.48, 9.15, 7.37], [9.41, 5.13, 4.98], [0.85, 7.68, 4.39], [7.06, 0.9, 2.46], [9.54, 9.28, 1.86], [6.77, 3.85, 10.5], [0.46, 3.68, 0.04]], "Sc": [[3.91, 2.28, 0.81], [1.78, 7.97, 9.47], [0.64, 2.27, 1.61], [2.58, 9.63, 6.2], [10.56, 6.68, 5.53], [5.45, 10.8, 3.13]]}}, "density": {"method": "The volume that VASP's r²SCAN+rVV10 gave after the learned potential's quench.", "known_error": "It was 4% from the measured density (root mean square) in 45 oxide glasses and dense films.", "g_per_cm3": 8.89}, "thermal_conductivity": {"method": "Calculated by the harmonic theory of Allen and Feldman, in r²SCAN+rVV10 without spin, by our plane-wave PAW DFT code. That relaxed the cell's atoms again at its volume, to 0.003 eV/Å, and found its force constants by perturbation theory, at 500 eV and Γ. They were interpolated to 4×4×4 wavevectors, with the long-ranged forces of the Born charges. A mode's diffusivity sums its couplings to the others by the heat flux, and we gave that sum's delta function a Gaussian's standard deviation of 1.1 meV, which is four spacings of the lower half of the modes. The modes have Bose–Einstein statistics, and the structure is frozen at every temperature. Anharmonicity, the long free paths of sound waves, any electrons' heat and a film's interfaces are left out.", "known_error": "It usually reads low, and it failed its check on films. For about 55 bulk oxide glasses at room temperature, it gave a median 0.8 of the measured value, and 0.65 to 1.1 for eight in ten. About a quarter of those were measured as diffusivities, which we multiplied by our own heat capacities. For 19 oxide and nitride films the median was 0.8 too, but that range was 0.5 to 1.6, and it predicted the changes between one laboratory's films no better than assuming none. In–Zn and In–Ga–Zn oxides read 0.45 to 0.75, and no oxide of Hf or Zr could be checked. Other temperatures are nearly unchecked, and the cold values can be much lower still, as Si₃N₄'s was at 100 K.", "cautions": ["Some of these results are doubtful; see the notes after them."], "at_300_k_w_per_m_k": 0.795, "along_x_y_and_z_at_300_k_w_per_m_k": [0.777, 0.798, 0.81], "by_temperature_w_per_m_k": {"100 K": 0.394, "150 K": 0.541, "200 K": 0.654, "250 K": 0.736, "300 K": 0.795, "400 K": 0.869, "500 K": 0.91, "600 K": 0.934}, "notes_on_the_results": {"cautions": ["In this cell, some interpolated modes away from Γ are imaginary, and are left out."]}}, "dielectric_response": {"method": "Perturbation theory in r²SCAN+rVV10 by our DFT code, on a shifted 2×2×2 mesh, with the ions' part from the harmonic modes at Γ. One soft mode can dominate that part in a cell.", "known_error": "These weren't themselves checked against measurements. In 356 oxide cells both constants were a median 2% above those of a method in VASP, whose static constant erred by about 25% against measured oxides. That one was 1.6 to 1.8 times too high for five of nine films with much La or Zr, and only 0.4 to 0.6 of the four highest measured constants, those of Nb₂O₅, SrTa₂O₆, LaLuO₃ and a bismuth borate.", "electronic_dielectric_constant": 5.09, "static_dielectric_constant": 21.7, "mean_born_charges_e": {"Hf": 4.86, "N": -3.17, "O": -2.61, "Sc": 3.82}}, "run_times": ["r²SCAN+rVV10 relaxation, perturbation theory with a field and Allen–Feldman sums in our DFT code (103 atoms): 1,057 s on 16 vCPUs (AMD EPYC)."]}